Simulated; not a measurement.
{"material": "amorphous Zr₀.₉Sc₀.₁O₁.₁₉N₀.₅₁ on GaN", "family": "amorphous insulators on GaN and silicon carbide", "design": {"channel": "GaN", "host": "Zr", "guest": "Sc", "share": 0.1, "nitrogen": 0.3}, "what": "band alignment of amorphous Zr₀.₉Sc₀.₁O₁.₁₉N₀.₅₁ on GaN(0001)", "method": "The line-up is the mean of 10 stacks in r²SCAN, and the insulator's edges are the median of 6 vibrating cells in dielectric-dependent PBE0. All were quenched with the learned potential PET-MAD. The channel's edges are HSE06's, with spin–orbit coupling. The code is our DFT code, but for the channel's lattice and spin–orbit shift and the permittivity, which are VASP's. The interfaces are abrupt, with no interlayer. A stack has a gap if r²SCAN gives it over 0.3 eV at its one k-point. The others are averaged in, and the barriers are unsound if they are the majority. The optical permittivity is from r²SCAN in VASP.", "check_against_measurements": {"summary": "Barriers for holes were compared with 18 photoemission values from three groups, mostly of simple oxides on GaN. A change of insulator within one group's values was 0.63 eV off, against 1.03 eV for predicting no change, but among the metal oxides alone it was hardly better than predicting no change. Barriers for electrons failed the same check (1.6 eV off, no better than no change), and oxynitrides, the interface's own dipole and the other properties are unchecked.", "properties": {"barrier for holes": {"bar": "missed, with an error in a change of 0.63 eV, where 0.5 was allowed and predicting no change gives 1.03", "least_change_taken_as_resolved": "0.65 eV"}}, "failed": {"barrier for electrons": "an error in a change of 1.63 eV, against a bar of 0.50 and 1.60 for predicting no change"}}, "known_limit": "Against 12 measured cases on GaN and SiC, ten of this method's conduction edges were within about 0.8 eV, as often high as low. MgO's was about 3 eV too low, and that of an oxide of Al and Ti 1.5 eV too high. So a change in the barrier for electrons between insulators was no better than predicting none.", "caveats": ["By our own rule, a cell is partly crystallised if its cations' strongest Bragg peak is over half a perfect crystal's. Glassy ones have 0.15 to 0.4 of it, and some lie between.", "The hybrid's gaps of these glasses can miss those of real films by about 2 eV either way. Silica's is 9.9 eV against a measured 8.9 (Afanas'ev and Stesmans, 2000), and MgO's barriers on GaN are 2.3 eV for holes and 0.1 for electrons, against a measured 1.2 and 2.8 (Supardan and colleagues, 2019)."], "against_photoemission": "This very pair wasn't compared. In the check's ZrO₂ on GaN, the insulator's conduction edge over the channel's valence edge is 0.32 eV below one group's measured value, and the barrier for holes is 0.75 eV above one group's measured value. Nitrogen moves the valence edge, and this design may miss by another amount.", "percent_of_stacks_with_a_gap": 100.0, "channel_gap_ev": 3.154, "values": {"electron_barrier_ev": 0.586, "hole_barrier_ev": 0.136, "insulator_gap_ev": 3.876, "density_g_cm3": 5.243, "optical_permittivity": 5.51}, "standard_errors_of_sampling": {"electron_barrier_ev": 0.117, "hole_barrier_ev": 0.106, "insulator_gap_ev": 0.068, "density_g_cm3": 0.062, "optical_permittivity": 0.056}, "partly_crystallised_but_counted_with_the_rest": {"stacks": "1 of 10", "cells_of_the_glass": "0 of 6"}, "definitions": "The barrier for holes is the channel's valence edge less the insulator's, and that for electrons is the insulator's conduction edge less the channel's. By our own rule, the glass's valence edge passes over one filled level for every 20 anions, which in oxides usually puts it 0.2 to 0.7 eV under the highest, and with nitrogen can put it further. Its conduction edge passes over up to as many empty levels that are spread over fewer than ten atoms.", "run_times": ["r²SCAN and HSE06 on the channel's crystal in our DFT code (4 atoms): 11 s on 16 vCPUs (Intel Xeon).", "melt, quench and vibrations of the glass with PET-MAD, 6 runs (105 atoms): 1,073 to 1,722 s each on 4 vCPUs (AMD EPYC, Intel Xeon).", "r²SCAN relaxation of the glass in our DFT code, 6 runs (105 atoms): 240 to 597 s each on 16 vCPUs (Intel Xeon).", "levels of the glass in our DFT code, once with HSE06 and twice with dielectric-dependent PBE0, 6 runs (105 atoms): 336 to 486 s each on 16 vCPUs (Intel Xeon).", "melt and quench of the insulator on the channel with PET-MAD, 10 runs (284 atoms): 805 to 1,243 s each on 16 vCPUs (AMD EPYC, Intel Xeon).", "r²SCAN relaxation of the stack in our DFT code, 10 runs (374 atoms): 379 to 1,194 s each on 16 vCPUs (Intel Xeon)."]}